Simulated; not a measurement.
{"formula": "Hf3Fe2Zn", "space_group": "P4/mmm", "property": "plasma frequency and Fermi velocity", "method": {"name": "r²SCAN", "program": "The DFT code and BoltzTraP2 26.3.1", "known_error": "In our tests on 28 metals, its plasma frequencies missed the measured ones by 13% in the median and were mostly too high, most of all in the magnets Fe and FeSn, at 1.7 and 2.6 times the measured."}, "notes": ["BoltzTraP2 interpolated the bands from 693 irreducible k-points. The sums over the Fermi surface are at 300 K, without spin–orbit coupling. The plasma frequency is Drude's, unscreened. All electrons are taken to have one mean free path λ, which isn't calculated. Correlations that make electrons heavier are left out.", "These are the figures of the magnetic order that is given, and can change much with that order.", "The remaining notes are on the crystal's structure and ground state.", "r²SCAN puts the magnetic metals Cr, Fe and Co too low in energy beside many of their compounds, so one that has been made can seem unstable, most of all where that element is among its competing phases.", "r²SCAN can give a metal moments that are too large, or that the real one lacks, and can choose the wrong order."], "caution": "The crystal's structure or ground state is in some doubt; see the notes after the results.", "values": {"plasma_frequency_eV": 3.29, "rms_fermi_velocity_1e5_m_per_s": 3.74, "resistivity_times_mean_free_path_1e-16_ohm_m2": 18.0, "lowest_plasma_frequency_eV": 1.49, "highest_plasma_frequency_eV": 3.89, "resistivity_times_mean_free_path_along_best_axis_1e-16_ohm_m2": 13.1, "resistivity_times_mean_free_path_along_worst_axis_1e-16_ohm_m2": 73.7}, "structure": {"cell": {"a": 3.205, "c": 9.581}, "sites": [["Hf", "1a", 0, 0, 0], ["Hf", "2g", 0, 0, 0.3198], ["Fe", "2h", 0.5, 0.5, 0.1658], ["Zn", "1d", 0.5, 0.5, 0.5]], "relaxed_in": "r²SCAN", "starting_structure": "a calculated one from the Alexandria database"}, "ground_state": {"method": "r²SCAN", "program": "dft", "energy_above_hull_meV_per_atom": 54, "magnetic_order": "antiferromagnetic", "kind_of_order_is_decided_in_this_method": false}, "notes_on_the_results": {"notes": ["The plasma frequency is 3.89 eV in the ab plane and 1.49 along c, with a root mean square of 3.29. On their own k-mesh, these sums have 0.49 states per eV and atom at the Fermi level.", "The resistivity times λ is 13.1 × 10⁻¹⁶ Ω m² in the ab plane and 73.7 along c, with a harmonic mean of 18.0.", "The remaining notes are on the crystal's structure and ground state.", "The magnetic order is undecided, since the lowest states are too close to rank with confidence."]}, "run_times": {"this_property": ["r²SCAN single point with band energies, 8 runs (12 atoms, 484 k-points, spin-polarised): from 29 s (bands at 57 k-points) to 79 s (bands at 320 k-points) on 16 vCPUs (AMD EPYC), summing to 7.1 min.", "BoltzTraP2, band interpolation and Boltzmann transport, 4 runs (12 atoms, 24 bands): from 6 s (57 irreducible k-points) to 13 s (693 irreducible k-points) on 4 vCPUs (AMD EPYC), summing to 34 s.", "Together these used 1.9 vCPU-hours."]}}